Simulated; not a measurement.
{"formula": "KCdUTe3", "space_group": "P2_1/m", "property": "Bader charges", "method": {"name": "r²SCAN+rVV10, with Bader's analysis of the density", "program": "our DFT code", "known_error": "In our tests on over 100 crystals, our DFT code's and VASP's mean charges of an element differed by 0.01 e in the median, and by about 0.3 e at most, in perchlorates, where our DFT code's match a calculation with all the electrons."}, "notes": ["Sites are numbered by element in the order of the structure's list, and are given only where an element's atoms differ by 0.05 e or more.", "A Bader charge is not an oxidation state: in a salt it's usually smaller, and in an alloy it also counts how the atoms share the space.", "Our own script averages the atoms' charges, and gives any maximum of the density on a bond between two like atoms of a non-metal or metalloid to those atoms.", "The values leave out spin–orbit coupling.", "The remaining notes are on the crystal's structure and ground state.", "A partly filled 5f shell has several states in r²SCAN, and a calculation can end in one that is up to 0.1 eV per atom above the lowest, with another gap and another ranking of the magnetic orders.", "The ground state's moments on uranium are the spins alone, without the orbital moments that spin–orbit coupling brings. The real moments on uranium, and their order, may be quite different, or they may vanish.", "With spin–orbit coupling a gap in r²SCAN+rVV10 is usually too narrow, so it needn't be nearer the real one than the gap without.", "r²SCAN+rVV10 can choose the wrong magnetic order, or give one to a crystal that really has none."], "caution": "The crystal's structure or ground state is in some doubt; see the notes after the results.", "structure": {"cell": {"a": 9.433, "b": 4.563, "c": 10.537, "beta": 105.44}, "sites": [["K", "2e", 0.2098, 0.25, 0.2424], ["Cd", "2e", 0.0854, 0.25, 0.6063], ["U", "2e", 0.6767, 0.25, 0.1402], ["Te", "2e", 0.0905, 0.25, 0.8718], ["Te", "2e", 0.5447, 0.25, 0.8331], ["Te", "2e", 0.7691, 0.25, 0.4678]], "relaxed_in": "r²SCAN+rVV10", "starting_structure": "a calculated one from the Alexandria database"}, "values": {"mean_charges_e": {"K": 0.82, "Cd": 0.49, "U": 1.7, "Te": -1.0}, "charges_of_unlike_sites_e": {"Te1": -1.01, "Te2": -1.2, "Te3": -0.79}, "mean_basin_volumes_Å3": {"K": 22.9, "Cd": 22.2, "U": 24.5, "Te": 48.1}}, "ground_state": {"method": "r²SCAN+rVV10", "program": "our DFT code", "energy_above_hull_meV_per_atom": 39, "magnetic_order": "ferromagnetic", "kind_of_order_is_decided_in_this_method": false}, "notes_on_the_results": {"notes": ["The basins leave out 2% of the cell, where the density is under 0.001 electrons per bohr³.", "The remaining notes are on the crystal's structure and ground state.", "The magnetic order is undecided, since the lowest states are too close to rank with confidence.", "The gap depends on the order: in r²SCAN+rVV10 and on the same k-points, another state, with opposed spins and no net moment, has a gap that is 0.28 eV wider.", "The magnetic order is in doubt, since the runs that ranked the orders may have filled the orbitals differently.", "In r²SCAN+rVV10, a gap as narrow as this crystal's is often half the real one, or less."]}, "run_times": {"this_property": ["Our DFT code, r²SCAN+rVV10 single point with Bader charges (12 atoms, 96 k-points, spin-polarised): 11 min on 16 vCPUs (Intel Xeon)."]}}